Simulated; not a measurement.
{"formula": "Ba2Cu(OH)6", "space_group": "P2_1/c", "property": "electronic permittivity and Born charges", "method": {"name": "HSE06 perturbation theory, with the ions held, on the structure from r²SCAN, in its magnetic order", "program": "dft", "known_error": "In our tests of HSE06 on 15 magnetic insulators, beside four in which it gave no value or didn't finish, the electronic permittivity was typically 6% from the measured one, and no crystal's mean error was much over 10%, except in two compounds of Eu, whose values were 20 and 51% too high, but no tested crystal was molecular or hydrogen-bonded."}, "notes": ["The indices and the reflectance, at normal incidence, hold well below the gap and above the vibrations, and the polarisability is by Clausius and Mossotti's relation. A single permittivity is a mean over directions, and the single index and the reflectance follow from the mean electronic permittivity. The principal indices are listed lowest first, and the birefringence is their spread.", "Tensors have x along a and y in the plane of a and b, and a Born tensor is that of the atom at its site's listed position, with a row for each direction of the field. An element's sites are numbered in the structure's order.", "The structure's stability wasn't tested in HSE06.", "The remaining notes are on the crystal's structure and ground state.", "r²SCAN can choose the wrong magnetic order, or give one to a crystal that really has none."], "caution": "The crystal's structure or ground state is in some doubt; see the notes after the results.", "structure": {"cell": {"a": 6.011, "b": 6.504, "c": 10.038, "beta": 124.08}, "sites": [["Ba", "4e", 0.2858, 0.0693, 0.7485], ["Cu", "2a", 0, 0, 0], ["O", "4e", 0.1389, 0.0266, 0.2279], ["O", "4e", 0.1905, 0.7383, 0.0388], ["O", "4e", 0.451, 0.2492, 0.0602], ["H", "4e", 0.2703, 0.5811, 0.7921], ["H", "4e", 0.2789, 0.7372, 0.9814], ["H", "4e", 0.3455, 0.1488, 0.4782]], "relaxed_in": "r²SCAN", "starting_structure": "a measured one from the Crystallography Open Database"}, "values": {"electronic_permittivity": 2.99, "refractive_index": 1.73, "principal_refractive_indices": [1.715, 1.726, 1.747], "birefringence": 0.032, "reflectance_below_the_gap": 0.071, "electronic_polarisability_Å3_per_formula_unit": 15.5, "electronic_permittivity_tensor": [[2.94, 0, -0.02], [0, 2.98, 0], [-0.02, 0, 3.05]], "born_charges_e": [{"site": "Ba", "mean": 2.65, "tensor": [[2.58, -0.03, 0], [-0.08, 2.78, -0.12], [-0.02, -0.12, 2.59]]}, {"site": "Cu", "mean": 1.75, "tensor": [[1.41, -0.38, -0.11], [-0.44, 1.76, 0.02], [-0.06, -0.09, 2.08]]}, {"site": "O1", "mean": -1.61, "tensor": [[-1.53, -0.11, 0.04], [-0.11, -1.45, 0.03], [0.04, 0.12, -1.85]]}, {"site": "O2", "mean": -1.58, "tensor": [[-1.6, 0.07, -0.08], [0.1, -1.69, 0.06], [-0.17, 0.05, -1.45]]}, {"site": "O3", "mean": -1.72, "tensor": [[-1.8, -0.03, 0.14], [0.01, -1.59, -0.19], [0.1, -0.2, -1.77]]}, {"site": "H1", "mean": 0.51, "tensor": [[0.41, 0.16, 0.17], [0.19, 0.52, 0.3], [0.23, 0.34, 0.6]]}, {"site": "H2", "mean": 0.49, "tensor": [[0.9, 0.02, -0.15], [-0.02, 0.22, 0.07], [-0.11, 0.07, 0.34]]}, {"site": "H3", "mean": 0.39, "tensor": [[0.34, -0.02, -0.06], [0, 0.33, 0], [-0.04, -0.02, 0.51]]}]}, "ground_state": {"method": "r²SCAN", "program": "dft", "energy_above_hull_meV_per_atom": 0, "magnetic_order": "antiferromagnetic", "kind_of_order_is_decided_in_this_method": false}, "notes_on_the_results": {"notes": ["The remaining notes are on the crystal's structure and ground state.", "The magnetic order is undecided, since the lowest states are too close to rank with confidence.", "The gap depends on the order: in r²SCAN and on the same k-points, another state, with a net moment of 1.0 μB per formula unit, has a gap that is 0.12 eV narrower.", "Without a U, the gap in r²SCAN of a compound with moments on an open d shell can be several times too narrow."]}, "run_times": {"this_property": ["HSE06 single point (30 atoms, 18 k-points, spin-polarised): 25 s on 16 vCPUs (AMD EPYC).", "HSE06 DFPT permittivity and Born charges with their ground state (30 atoms, 18 k-points, further k-points of its own for the field's response, spin-polarised): 7.0 min on 32 vCPUs (Intel Xeon).", "Together these used 3.8 vCPU-hours."]}}